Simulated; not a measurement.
{"material": "amorphous Ti₃₁Hf₃₀Ta₂₆Nb₁₃ oxide", "family": "amorphous high-κ oxides", "design": {"base": "Hf", "second": "Nb", "second_percent": 13, "third": "Ta", "third_percent": 26, "fourth": "Ti", "fourth_percent": 31, "nitrogen": 0}, "nominal_atomic_percent": {"Hf": 9.39, "Nb": 4.07, "O": 68.7, "Ta": 8.14, "Ti": 9.7}, "method": "One cell of this glass, which learned potentials quenched from the melt and DFT then relaxed. One cell's values scatter about the glass's. Springs kept the hot anions from pairing. So fast a quench leaves more disorder than a real glass has, and the composition may really crystallise or unmix. VASP then calculated the cells in r²SCAN+rVV10 at one k-point, without spin. A cell counts as relaxed if no force is over 0.15 eV/Å. A learned potential proposes how the ions follow a strain or a field, and directions in which it slides are pinned. That can leave one cell's modulus a fifth too high. The moduli are Voigt's averages, an upper bound. Neighbours are counted within 1.32 times the cation's usual distance to its three nearest anions, and their means are over the cations. The mean bond length averages each kind of bond's median. The formation energy is from the elements' crystals and molecules, whose runs had their own cutoff and k-meshes, with no correction. The electrons' responses are plain r²SCAN's. The spectrum is of independent electrons on a finer mesh, with the empty bands raised by HSE06's shift. Tauc's line is fitted where α is 30,000 to 200,000 per cm, and no gap is given where it ends well below the cells' lowest transitions. The index is at 633 nm, from ε∞ in a finite field, with that spectrum's dispersion.", "check_against_measurements": {"summary": "Against measurements on dense films and bulk glasses of oxides and oxynitrides, this method's mean error, and its root-mean-square error in a change, were: density 1% low and 5% (45 cases); Young's modulus 18% low and 21% (29 cases); index 1% high and 3% (34 cases); dielectric constant κ 3% low and 37% (76 cases); Tauc gap 13% low and 23% (31 cases, and 1 with no value). Over amorphous materials of all sorts, they were 1% high and 2% for 50 bond lengths, and 1% high and 13% for 53 coordination numbers. No formation energy or thermal conductivity was compared.", "properties": {"density": {"bar": "met", "least_change_taken_as_resolved": "12%"}, "Young's modulus": {"bar": "missed, with an error in a change of 21% (23% among films), against a bar of 11% and 64% for predicting no change", "least_change_taken_as_resolved": "26%"}, "refractive index": {"bar": "missed, with an error in a change of 4.1% among films, against a bar of 3.5% and 19% for predicting no change", "least_change_taken_as_resolved": "7%"}, "dielectric constant κ": {"bar": "missed, with an error in a change of 37% (45% among films), against a bar of 15% and 90% for predicting no change", "least_change_taken_as_resolved": "57%"}, "Tauc gap": {"bar": "missed, with an error in a change of 23%, against a bar of 9% and 39% for predicting no change", "least_change_taken_as_resolved": "26%"}, "mean bond length": {"bar": "missed, with an error in a change of 2.7% among films, against a bar of 2% and 22% for predicting no change", "least_change_taken_as_resolved": "4%"}, "mean coordination number": {"bar": "missed, with an error in a change of 13% (15% among films), against a bar of 10% and 69% for predicting no change", "least_change_taken_as_resolved": "17%"}}}, "atoms_in_the_cell": {"Hf": 10, "Nb": 4, "O": 68, "Ta": 8, "Ti": 9}, "density_g_per_cm3": 6.805, "youngs_modulus_gpa": 94.721, "mean_coordination": 6.032, "mean_bond_length_angstrom": 2.018, "formation_energy_ev_per_atom": -3.28, "static_dielectric_constant": 19.887, "refractive_index": 2.181, "tauc_gap_ev": 4.394, "bulk_modulus_gpa": 62.177, "shear_modulus_gpa": 38.007, "electronic_dielectric_constant": 4.556, "hse06_gap_between_levels_at_gamma_ev": 4.533, "failures": [], "structure_from_the_learned_potential": {"cubic_cell_side_angstrom": 10.819, "positions_angstrom": {"Hf": [[8.675, 5.164, 5.337], [0.845, 10.152, 2.099], [10.099, 7.715, 6.647], [7.365, 10.069, 6.446], [4.218, 5.23, 5.187], [5.467, 1.407, 9.27], [7.991, 3.529, 0.654], [6.784, 9.234, 9.919], [5.799, 2.395, 4.213], [5.541, 7.296, 7.584]], "Nb": [[6.038, 5.137, 2.365], [2.582, 4.582, 1.237], [6.723, 7.623, 4.426], [3.062, 0.664, 6.083]], "O": [[2.574, 3.247, 10.423], [5.972, 8.702, 5.985], [5.574, 0.799, 3.025], [10.51, 6.175, 5.195], [3.942, 1.654, 4.864], [0.833, 1.182, 1.208], [2.518, 6.05, 2.589], [5.195, 3.602, 5.989], [5.446, 7.563, 9.84], [0.704, 4.52, 1.189], [7.122, 5.349, 0.889], [4.749, 4.074, 3.623], [7.229, 0.058, 8.561], [5.068, 6.553, 3.589], [0.759, 9.078, 0.357], [4.015, 0.658, 7.761], [9.681, 9.206, 1.84], [2.39, 0.446, 9.98], [4.511, 5.448, 1.124], [1.225, 6.828, 7.052], [6.538, 3.284, 2.224], [9.154, 3.313, 2.231], [6.587, 2.455, 7.891], [9.152, 2.017, 7.998], [4.055, 8.185, 1.499], [7.247, 8.346, 8.11], [5.004, 10.18, 9.659], [8.384, 10.287, 0.012], [3.173, 7.143, 5.167], [10.183, 3.794, 5.849], [8.969, 4.83, 10.074], [9.251, 1.129, 5.552], [5.905, 6.219, 5.926], [2.78, 5.733, 10.224], [10.23, 10.581, 9.291], [1.775, 8.717, 3.122], [8.285, 7.761, 10.519], [7.639, 4.194, 6.755], [7.276, 7.9, 2.646], [6.741, 5.721, 8.572], [2.918, 10.789, 1.878], [9.326, 5.925, 7.454], [4.628, 3.315, 8.927], [3.082, 9.809, 5.424], [2.745, 2.963, 2.051], [6.69, 1.072, 5.824], [7.376, 5.611, 3.791], [3.849, 8.371, 7.628], [1.212, 1.051, 6.099], [2.875, 8.342, 10.059], [2.285, 4.546, 5.287], [7.887, 3.028, 4.6], [0.188, 2.489, 3.431], [1.744, 9.699, 7.727], [6.33, 9.78, 1.194], [7.633, 9.588, 4.32], [8.395, 0.767, 2.709], [10.709, 10.778, 3.812], [4.747, 9.098, 3.624], [1.558, 4.21, 7.94], [9.69, 2.321, 10.803], [4.203, 5.442, 7.647], [10.064, 7.831, 8.846], [7.19, 1.993, 10.373], [0.624, 8.876, 5.611], [4.589, 1.432, 0.344], [9.317, 9.646, 6.633], [8.306, 7.287, 5.489]], "Ta": [[4.712, 10.247, 2.183], [3.245, 7.643, 3.277], [0.817, 4.924, 6.296], [8.478, 6.293, 9.145], [3.108, 9.842, 9.012], [7.975, 9.754, 2.384], [9.944, 9.033, 10.356], [8.893, 1.125, 9.584]], "Ti": [[2.816, 1.583, 0.561], [3.04, 4.419, 8.935], [2.283, 8.32, 6.484], [10.72, 10.672, 5.598], [8.002, 2.369, 6.55], [4.016, 7.127, 0.006], [5.856, 4.152, 7.612], [9.329, 1.926, 3.826], [0.075, 2.843, 1.647]]}}, "structure_relaxed_by_dft": {"cubic_cell_side_angstrom": 10.773, "positions_angstrom": {"Hf": [[8.633, 5.114, 5.276], [0.822, 10.079, 2.118], [10.033, 7.665, 6.61], [7.319, 10.018, 6.408], [4.153, 5.202, 5.093], [5.452, 1.409, 9.25], [8.018, 3.487, 0.697], [6.762, 9.171, 9.849], [5.787, 2.403, 4.219], [5.499, 7.261, 7.536]], "Nb": [[6.013, 5.119, 2.311], [2.527, 4.664, 1.316], [6.691, 7.588, 4.389], [3.044, 0.608, 6.03]], "O": [[2.611, 3.221, 10.442], [5.907, 8.659, 5.92], [5.664, 0.8, 3.021], [10.456, 6.121, 5.16], [3.949, 1.601, 4.823], [0.814, 1.162, 1.187], [2.613, 6.048, 2.662], [5.123, 3.596, 5.954], [5.41, 7.532, 9.759], [0.669, 4.626, 1.192], [7.129, 5.316, 0.864], [4.695, 4.046, 3.542], [7.186, 0.067, 8.536], [5.061, 6.553, 3.543], [0.788, 9.031, 0.359], [4.043, 0.628, 7.699], [9.641, 9.135, 1.818], [2.389, 0.479, 9.927], [4.507, 5.436, 1.062], [1.225, 6.788, 7.02], [6.547, 3.266, 2.216], [9.204, 3.347, 2.282], [6.559, 2.46, 7.888], [9.119, 2.017, 7.982], [3.984, 8.198, 1.427], [7.209, 8.328, 8.024], [4.974, 10.135, 9.64], [8.361, 10.228, 0.012], [3.192, 7.122, 5.155], [10.107, 3.725, 5.826], [8.979, 4.763, 10.034], [9.202, 1.12, 5.538], [5.837, 6.148, 5.894], [2.681, 5.715, 10.242], [10.203, 10.518, 9.244], [1.699, 8.605, 3.102], [8.245, 7.706, 10.446], [7.578, 4.191, 6.714], [7.271, 7.854, 2.609], [6.732, 5.7, 8.523], [2.846, 10.768, 1.979], [9.355, 5.83, 7.418], [4.591, 3.277, 8.909], [3.046, 9.723, 5.282], [2.474, 2.972, 2.087], [6.659, 1.082, 5.817], [7.335, 5.59, 3.755], [3.828, 8.368, 7.562], [1.218, 1.073, 6.022], [2.818, 8.295, 9.929], [2.244, 4.512, 5.294], [7.847, 3.02, 4.585], [0.25, 2.444, 3.484], [1.784, 9.769, 7.59], [6.328, 9.699, 1.155], [7.614, 9.545, 4.304], [8.399, 0.785, 2.667], [10.64, 10.703, 3.814], [4.77, 9.138, 3.481], [1.53, 4.166, 7.961], [9.667, 2.288, 0.021], [4.185, 5.44, 7.711], [10.022, 7.771, 8.787], [7.152, 1.968, 10.373], [0.596, 8.818, 5.596], [4.553, 1.252, 0.51], [9.265, 9.595, 6.619], [8.245, 7.229, 5.491]], "Ta": [[4.718, 10.391, 2.014], [3.313, 7.765, 3.294], [0.773, 4.88, 6.314], [8.475, 6.221, 9.101], [3.105, 9.828, 8.94], [7.941, 9.714, 2.359], [9.921, 8.971, 10.315], [8.865, 1.108, 9.57]], "Ti": [[2.713, 1.572, 0.599], [3.01, 4.397, 8.953], [2.268, 8.271, 6.424], [10.666, 10.627, 5.602], [7.977, 2.369, 6.552], [3.964, 7.114, 10.75], [5.809, 4.154, 7.574], [9.303, 1.923, 3.813], [0.205, 2.872, 1.73]]}}, "run_times": ["melt and quench on the learned potential PET-MAD-S 1.6 (with VASP's single points, to correct its pressure), 6 runs (99 atoms): 5,917 to 11,341 s each on 4 vCPUs (AMD EPYC).", "r²SCAN+rVV10 relaxation in VASP, 6 runs (99 atoms): 304 to 10,693 s each on 16 vCPUs (AMD EPYC).", "r²SCAN response to a field in VASP, 4 runs (99 atoms): 1,748 to 4,800 s each on 16 vCPUs (AMD EPYC).", "r²SCAN response to a field in VASP (again, by damped steps, as the Born charges had missed their sum rule) (99 atoms): 1,864 s on 16 vCPUs (AMD EPYC).", "r²SCAN+rVV10 force constants in VASP, 4 runs (99 atoms): 412 to 811 s each on 16 vCPUs (AMD EPYC).", "r²SCAN+rVV10 elastic constants in VASP, 6 runs (99 atoms): 898 to 1,987 s each on 16 vCPUs (AMD EPYC, Intel Xeon).", "HSE06 levels in VASP, 4 runs (99 atoms): 227 to 367 s each on 16 vCPUs (AMD EPYC).", "r²SCAN optical spectrum in VASP, 4 runs (99 atoms): 661 to 1,165 s each on 16 vCPUs (AMD EPYC)."]}